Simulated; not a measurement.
{"formula": "BaZn2(BO3)2", "space_group": "P2_12_12_1", "property": "infrared spectrum", "method": {"name": "r²SCAN, from the harmonic vibrations at Γ and the Born charges", "program": "dft", "known_error": "In our tests of r²SCAN on 200 measured infrared and Raman lines of 41 crystals, half of the frequencies were within 1.6% and nine in ten within 7%, soft ones worst, but no intensity was compared with a measurement."}, "notes": ["By symmetry, the optical modes are 33A, seen in Raman spectra alone; and 32B1 + 32B2 + 32B3, seen in both Raman and infrared spectra.", "Only a few kinds of bond are examined in naming a mode's motion, so it may also stretch others.", "The lines are at their harmonic, transverse frequencies. Stability away from Γ wasn't calculated. Intensities are areas, averaged over directions and for a mole of the formula as it's written. A relative one has the largest as 100, and is null where symmetry forbids the line. Brackets give the direction of the field that is absorbed. Only the main shares of the kinetic energy are given.", "The remaining notes are on the crystal's structure and ground state.", "The gap in r²SCAN is typically 20 to 30% too narrow, by our tests."], "caution": "Some of these results are doubtful; see the notes after them.", "values": {"infrared_active_lines": 96, "strongest_line_cm-1": 1213, "its_intensity_km_per_mol": 1262, "total_intensity_km_per_mol": 7421, "highest_polar_longitudinal_frequency_cm-1": 1410, "lines": [{"frequency_cm-1": 49, "symmetry": "B1 (∥ c)", "relative_intensity": 0, "raman_active": true, "kinetic_energy": "Ba 47%, O 31%, Zn 18%"}, {"frequency_cm-1": 58, "symmetry": "A", "relative_intensity": null, "raman_active": true, "kinetic_energy": "Ba 65%, O 16%, Zn 16%"}, {"frequency_cm-1": 59, "symmetry": "B1 (∥ c)", "relative_intensity": 0, "raman_active": true, "kinetic_energy": "Ba 56%, Zn 23%, O 18%"}, {"frequency_cm-1": 60, "symmetry": "B2 (∥ b)", "relative_intensity": 0, "raman_active": true, "kinetic_energy": "Ba 65%, O 19%"}, {"frequency_cm-1": 62, "symmetry": "A", "relative_intensity": null, "raman_active": true, "kinetic_energy": "Ba 66%, Zn 19%"}, {"frequency_cm-1": 65, "symmetry": "B3 (∥ a)", "relative_intensity": 7, "raman_active": true, "kinetic_energy": "O 43%, Ba 37%, Zn 16%"}, {"frequency_cm-1": 66, "symmetry": "A", "relative_intensity": null, "raman_active": true, "kinetic_energy": "Zn 38%, Ba 37%, O 21%"}, {"frequency_cm-1": 67, "symmetry": "B2 (∥ b)", "relative_intensity": 0, "raman_active": true, "kinetic_energy": "Ba 61%, O 21%"}, {"frequency_cm-1": 74, "symmetry": "A", "relative_intensity": null, "raman_active": true, "kinetic_energy": "Ba 50%, Zn 27%, O 19%"}, {"frequency_cm-1": 76, "symmetry": "B3 (∥ a)", "relative_intensity": 0, "raman_active": true, "kinetic_energy": "Zn 44%, Ba 36%, O 18%"}, {"frequency_cm-1": 76, "symmetry": "B1 (∥ c)", "relative_intensity": 0, "raman_active": true, "kinetic_energy": "O 35%, Zn 34%, Ba 27%"}, {"frequency_cm-1": 80, "symmetry": "B2 (∥ b)", "relative_intensity": 2, "raman_active": true, "kinetic_energy": "O 40%, Zn 38%, Ba 16%"}, {"frequency_cm-1": 86, "symmetry": "B2 (∥ b)", "relative_intensity": 0, "raman_active": true, "kinetic_energy": "Zn 35%, Ba 31%, O 29%"}, {"frequency_cm-1": 91, "symmetry": "B1 (∥ c)", "relative_intensity": 0, "raman_active": true, "kinetic_energy": "Zn 45%, O 42%"}, {"frequency_cm-1": 93, "symmetry": "A", "relative_intensity": null, "raman_active": true, "kinetic_energy": "O 46%, Zn 38%"}, {"frequency_cm-1": 93, "symmetry": "B2 (∥ b)", "relative_intensity": 3, "raman_active": true, "kinetic_energy": "Ba 34%, O 32%, Zn 29%"}, {"frequency_cm-1": 94, "symmetry": "A", "relative_intensity": null, "raman_active": true, "kinetic_energy": "Zn 39%, Ba 31%, O 26%"}, {"frequency_cm-1": 95, "symmetry": "B3 (∥ a)", "relative_intensity": 0, "raman_active": true, "kinetic_energy": "Ba 47%, O 30%, Zn 20%"}, {"frequency_cm-1": 103, "symmetry": "B3 (∥ a)", "relative_intensity": 1, "raman_active": true, "kinetic_energy": "Zn 35%, Ba 34%, O 29%"}, {"frequency_cm-1": 108, "symmetry": "B3 (∥ a)", "relative_intensity": 0, "raman_active": true, "kinetic_energy": "Zn 59%, O 23%"}, {"frequency_cm-1": 112, "symmetry": "A", "relative_intensity": null, "raman_active": true, "kinetic_energy": "Zn 56%, O 37%"}, {"frequency_cm-1": 114, "symmetry": "B1 (∥ c)", "relative_intensity": 4, "raman_active": true, "kinetic_energy": "Ba 36%, O 30%, Zn 29%"}, {"frequency_cm-1": 115, "symmetry": "B3 (∥ a)", "relative_intensity": 0, "raman_active": true, "kinetic_energy": "O 35%, Zn 31%, Ba 31%"}, {"frequency_cm-1": 119, "symmetry": "B1 (∥ c)", "relative_intensity": 0, "raman_active": true, "kinetic_energy": "Zn 52%, O 31%"}, {"frequency_cm-1": 120, "symmetry": "B2 (∥ b)", "relative_intensity": 0, "raman_active": true, "kinetic_energy": "Zn 41%, O 29%, Ba 28%"}, {"frequency_cm-1": 126, "symmetry": "B2 (∥ b)", "relative_intensity": 0, "raman_active": true, "kinetic_energy": "Zn 53%, O 39%"}, {"frequency_cm-1": 127, "symmetry": "B1 (∥ c)", "relative_intensity": 0, "raman_active": true, "kinetic_energy": "O 39%, Zn 33%, Ba 26%"}, {"frequency_cm-1": 128, "symmetry": "A", "relative_intensity": null, "raman_active": true, "kinetic_energy": "Zn 70%, O 23%"}, {"frequency_cm-1": 138, "symmetry": "A", "relative_intensity": null, "raman_active": true, "kinetic_energy": "O 58%, Zn 30%"}, {"frequency_cm-1": 139, "symmetry": "B2 (∥ b)", "relative_intensity": 0, "raman_active": true, "kinetic_energy": "Zn 59%, O 31%"}, {"frequency_cm-1": 144, "symmetry": "B1 (∥ c)", "relative_intensity": 0, "raman_active": true, "kinetic_energy": "Zn 34%, O 30%, Ba 30%"}, {"frequency_cm-1": 144, "symmetry": "B3 (∥ a)", "relative_intensity": 0, "raman_active": true, "kinetic_energy": "Zn 48%, O 33%"}, {"frequency_cm-1": 148, "symmetry": "B3 (∥ a)", "relative_intensity": 0, "raman_active": true, "kinetic_energy": "Zn 56%, Ba 27%, O 15%"}, {"frequency_cm-1": 153, "symmetry": "B3 (∥ a)", "relative_intensity": 3, "raman_active": true, "kinetic_energy": "O 47%, Zn 45%"}, {"frequency_cm-1": 163, "symmetry": "B3 (∥ a)", "relative_intensity": 0, "raman_active": true, "kinetic_energy": "O 67%, Zn 19%"}, {"frequency_cm-1": 164, "symmetry": "B2 (∥ b)", "relative_intensity": 6, "raman_active": true, "kinetic_energy": "O 56%, Zn 38%"}, {"frequency_cm-1": 164, "symmetry": "A", "relative_intensity": null, "raman_active": true, "kinetic_energy": "O 68%, Zn 19%"}, {"frequency_cm-1": 166, "symmetry": "B1 (∥ c)", "relative_intensity": 4, "raman_active": true, "kinetic_energy": "O 47%, Zn 40%"}, {"frequency_cm-1": 170, "symmetry": "A", "relative_intensity": null, "raman_active": true, "kinetic_energy": "O 61%, Zn 31%"}, {"frequency_cm-1": 178, "symmetry": "A", "relative_intensity": null, "raman_active": true, "kinetic_energy": "Zn 47%, O 43%"}, {"frequency_cm-1": 180, "symmetry": "B2 (∥ b)", "relative_intensity": 5, "raman_active": true, "kinetic_energy": "O 76%"}, {"frequency_cm-1": 189, "symmetry": "B1 (∥ c)", "relative_intensity": 7, "raman_active": true, "kinetic_energy": "Zn 54%, O 41%"}, {"frequency_cm-1": 193, "symmetry": "B1 (∥ c)", "relative_intensity": 0, "raman_active": true, "kinetic_energy": "O 70%, Zn 21%"}, {"frequency_cm-1": 195, "symmetry": "A", "relative_intensity": null, "raman_active": true, "kinetic_energy": "O 80%"}, {"frequency_cm-1": 197, "symmetry": "B2 (∥ b)", "relative_intensity": 0, "raman_active": true, "kinetic_energy": "O 47%, Zn 42%"}, {"frequency_cm-1": 204, "symmetry": "B3 (∥ a)", "relative_intensity": 0, "raman_active": true, "kinetic_energy": "O 69%, Zn 19%"}, {"frequency_cm-1": 211, "symmetry": "B2 (∥ b)", "relative_intensity": 6, "raman_active": true, "kinetic_energy": "O 77%"}, {"frequency_cm-1": 220, "symmetry": "B3 (∥ a)", "relative_intensity": 2, "raman_active": true, "kinetic_energy": "O 69%, Zn 23%"}, {"frequency_cm-1": 233, "symmetry": "B1 (∥ c)", "relative_intensity": 0, "raman_active": true, "kinetic_energy": "O 87%"}, {"frequency_cm-1": 253, "symmetry": "A", "relative_intensity": null, "raman_active": true, "kinetic_energy": "O 70%, Zn 25%"}, {"frequency_cm-1": 261, "symmetry": "B1 (∥ c)", "relative_intensity": 4, "raman_active": true, "kinetic_energy": "O 65%, Zn 29%"}, {"frequency_cm-1": 263, "symmetry": "B2 (∥ b)", "relative_intensity": 0, "raman_active": true, "kinetic_energy": "O 79%, Zn 16%", "motion": "turns BO₃ groups"}, {"frequency_cm-1": 270, "symmetry": "B3 (∥ a)", "relative_intensity": 2, "raman_active": true, "kinetic_energy": "O 65%, Zn 32%"}, {"frequency_cm-1": 283, "symmetry": "A", "relative_intensity": null, "raman_active": true, "kinetic_energy": "O 59%, Zn 39%"}, {"frequency_cm-1": 284, "symmetry": "B2 (∥ b)", "relative_intensity": 6, "raman_active": true, "kinetic_energy": "O 54%, Zn 40%"}, {"frequency_cm-1": 285, "symmetry": "B3 (∥ a)", "relative_intensity": 1, "raman_active": true, "kinetic_energy": "O 77%"}, {"frequency_cm-1": 286, "symmetry": "B1 (∥ c)", "relative_intensity": 5, "raman_active": true, "kinetic_energy": "O 65%, Zn 27%"}, {"frequency_cm-1": 321, "symmetry": "B2 (∥ b)", "relative_intensity": 0, "raman_active": true, "kinetic_energy": "O 65%, Zn 24%"}, {"frequency_cm-1": 323, "symmetry": "B3 (∥ a)", "relative_intensity": 30, "raman_active": true, "kinetic_energy": "O 61%, Zn 30%"}, {"frequency_cm-1": 324, "symmetry": "B1 (∥ c)", "relative_intensity": 2, "raman_active": true, "kinetic_energy": "O 68%, Zn 22%"}, {"frequency_cm-1": 324, "symmetry": "A", "relative_intensity": null, "raman_active": true, "kinetic_energy": "O 65%, Zn 24%"}, {"frequency_cm-1": 334, "symmetry": "A", "relative_intensity": null, "raman_active": true, "kinetic_energy": "O 68%, Zn 24%"}, {"frequency_cm-1": 336, "symmetry": "B1 (∥ c)", "relative_intensity": 6, "raman_active": true, "kinetic_energy": "O 66%, Zn 23%"}, {"frequency_cm-1": 338, "symmetry": "B3 (∥ a)", "relative_intensity": 0, "raman_active": true, "kinetic_energy": "O 68%, Zn 19%"}, {"frequency_cm-1": 342, "symmetry": "B2 (∥ b)", "relative_intensity": 0, "raman_active": true, "kinetic_energy": "O 74%, Zn 17%"}, {"frequency_cm-1": 356, "symmetry": "B1 (∥ c)", "relative_intensity": 7, "raman_active": true, "kinetic_energy": "O 62%, Zn 30%", "motion": "stretches Zn–O"}, {"frequency_cm-1": 357, "symmetry": "A", "relative_intensity": null, "raman_active": true, "kinetic_energy": "O 77%"}, {"frequency_cm-1": 358, "symmetry": "B3 (∥ a)", "relative_intensity": 1, "raman_active": true, "kinetic_energy": "O 77%"}, {"frequency_cm-1": 376, "symmetry": "B2 (∥ b)", "relative_intensity": 0, "raman_active": true, "kinetic_energy": "O 55%, Zn 33%", "motion": "stretches Zn–O"}, {"frequency_cm-1": 397, "symmetry": "A", "relative_intensity": null, "raman_active": true, "kinetic_energy": "O 79%", "motion": "stretches Zn–O"}, {"frequency_cm-1": 399, "symmetry": "B2 (∥ b)", "relative_intensity": 7, "raman_active": true, "kinetic_energy": "O 71%, Zn 20%", "motion": "stretches Zn–O"}, {"frequency_cm-1": 401, "symmetry": "B3 (∥ a)", "relative_intensity": 0, "raman_active": true, "kinetic_energy": "O 82%", "motion": "turns BO₃ groups"}, {"frequency_cm-1": 409, "symmetry": "B1 (∥ c)", "relative_intensity": 1, "raman_active": true, "kinetic_energy": "O 66%, Zn 21%", "motion": "stretches Zn–O"}, {"frequency_cm-1": 442, "symmetry": "B2 (∥ b)", "relative_intensity": 4, "raman_active": true, "kinetic_energy": "O 77%, Zn 16%", "motion": "turns BO₃ groups"}, {"frequency_cm-1": 447, "symmetry": "B1 (∥ c)", "relative_intensity": 8, "raman_active": true, "kinetic_energy": "O 81%", "motion": "turns BO₃ groups"}, {"frequency_cm-1": 451, "symmetry": "A", "relative_intensity": null, "raman_active": true, "kinetic_energy": "O 81%, Zn 15%", "motion": "turns BO₃ groups"}, {"frequency_cm-1": 454, "symmetry": "B3 (∥ a)", "relative_intensity": 0, "raman_active": true, "kinetic_energy": "O 72%, Zn 17%", "motion": "stretches Zn–O"}, {"frequency_cm-1": 468, "symmetry": "A", "relative_intensity": null, "raman_active": true, "kinetic_energy": "O 78%, B 17%", "motion": "stretches Zn–O"}, {"frequency_cm-1": 479, "symmetry": "B3 (∥ a)", "relative_intensity": 0, "raman_active": true, "kinetic_energy": "O 76%, B 16%", "motion": "stretches Zn–O"}, {"frequency_cm-1": 481, "symmetry": "B1 (∥ c)", "relative_intensity": 0, "raman_active": true, "kinetic_energy": "O 89%", "motion": "turns BO₃ groups"}, {"frequency_cm-1": 486, "symmetry": "B2 (∥ b)", "relative_intensity": 1, "raman_active": true, "kinetic_energy": "O 91%", "motion": "turns BO₃ groups"}, {"frequency_cm-1": 581, "symmetry": "A", "relative_intensity": null, "raman_active": true, "kinetic_energy": "O 86%", "motion": "bends BO₃ groups"}, {"frequency_cm-1": 581, "symmetry": "B3 (∥ a)", "relative_intensity": 0, "raman_active": true, "kinetic_energy": "O 86%", "motion": "bends BO₃ groups"}, {"frequency_cm-1": 585, "symmetry": "B2 (∥ b)", "relative_intensity": 0, "raman_active": true, "kinetic_energy": "O 88%", "motion": "bends BO₃ groups"}, {"frequency_cm-1": 586, "symmetry": "B1 (∥ c)", "relative_intensity": 0, "raman_active": true, "kinetic_energy": "O 87%", "motion": "bends BO₃ groups"}, {"frequency_cm-1": 606, "symmetry": "B3 (∥ a)", "relative_intensity": 0, "raman_active": true, "kinetic_energy": "O 92%", "motion": "bends BO₃ groups"}, {"frequency_cm-1": 606, "symmetry": "A", "relative_intensity": null, "raman_active": true, "kinetic_energy": "O 91%", "motion": "bends BO₃ groups"}, {"frequency_cm-1": 616, "symmetry": "B1 (∥ c)", "relative_intensity": 0, "raman_active": true, "kinetic_energy": "O 90%", "motion": "bends BO₃ groups"}, {"frequency_cm-1": 618, "symmetry": "B2 (∥ b)", "relative_intensity": 1, "raman_active": true, "kinetic_energy": "O 89%", "motion": "bends BO₃ groups"}, {"frequency_cm-1": 626, "symmetry": "B1 (∥ c)", "relative_intensity": 0, "raman_active": true, "kinetic_energy": "O 90%", "motion": "bends BO₃ groups"}, {"frequency_cm-1": 626, "symmetry": "B2 (∥ b)", "relative_intensity": 0, "raman_active": true, "kinetic_energy": "O 91%", "motion": "bends BO₃ groups"}, {"frequency_cm-1": 633, "symmetry": "A", "relative_intensity": null, "raman_active": true, "kinetic_energy": "O 90%", "motion": "bends BO₃ groups"}, {"frequency_cm-1": 634, "symmetry": "B3 (∥ a)", "relative_intensity": 2, "raman_active": true, "kinetic_energy": "O 89%", "motion": "bends BO₃ groups"}, {"frequency_cm-1": 667, "symmetry": "B3 (∥ a)", "relative_intensity": 3, "raman_active": true, "kinetic_energy": "O 83%", "motion": "bends BO₃ groups"}, {"frequency_cm-1": 667, "symmetry": "A", "relative_intensity": null, "raman_active": true, "kinetic_energy": "O 82%, B 15%", "motion": "bends BO₃ groups"}, {"frequency_cm-1": 668, "symmetry": "B1 (∥ c)", "relative_intensity": 0, "raman_active": true, "kinetic_energy": "O 84%", "motion": "bends BO₃ groups"}, {"frequency_cm-1": 670, "symmetry": "B2 (∥ b)", "relative_intensity": 0, "raman_active": true, "kinetic_energy": "O 83%, B 15%", "motion": "bends BO₃ groups"}, {"frequency_cm-1": 728, "symmetry": "B1 (∥ c)", "relative_intensity": 8, "raman_active": true, "kinetic_energy": "B 73%, O 27%", "motion": "bends BO₃ groups"}, {"frequency_cm-1": 729, "symmetry": "B2 (∥ b)", "relative_intensity": 21, "raman_active": true, "kinetic_energy": "B 72%, O 28%", "motion": "bends BO₃ groups"}, {"frequency_cm-1": 730, "symmetry": "A", "relative_intensity": null, "raman_active": true, "kinetic_energy": "B 72%, O 28%", "motion": "bends BO₃ groups"}, {"frequency_cm-1": 742, "symmetry": "B3 (∥ a)", "relative_intensity": 3, "raman_active": true, "kinetic_energy": "B 68%, O 32%", "motion": "bends BO₃ groups"}, {"frequency_cm-1": 761, "symmetry": "B2 (∥ b)", "relative_intensity": 0, "raman_active": true, "kinetic_energy": "B 71%, O 29%", "motion": "bends BO₃ groups"}, {"frequency_cm-1": 761, "symmetry": "A", "relative_intensity": null, "raman_active": true, "kinetic_energy": "B 71%, O 29%", "motion": "bends BO₃ groups"}, {"frequency_cm-1": 763, "symmetry": "B3 (∥ a)", "relative_intensity": 1, "raman_active": true, "kinetic_energy": "B 70%, O 29%", "motion": "bends BO₃ groups"}, {"frequency_cm-1": 765, "symmetry": "B1 (∥ c)", "relative_intensity": 0, "raman_active": true, "kinetic_energy": "B 70%, O 30%", "motion": "bends BO₃ groups"}, {"frequency_cm-1": 926, "symmetry": "A", "relative_intensity": null, "raman_active": true, "kinetic_energy": "O 96%", "motion": "stretches B–O symmetrically"}, {"frequency_cm-1": 926, "symmetry": "B2 (∥ b)", "relative_intensity": 0, "raman_active": true, "kinetic_energy": "O 96%", "motion": "stretches B–O symmetrically"}, {"frequency_cm-1": 927, "symmetry": "B1 (∥ c)", "relative_intensity": 0, "raman_active": true, "kinetic_energy": "O 96%", "motion": "stretches B–O symmetrically"}, {"frequency_cm-1": 927, "symmetry": "B3 (∥ a)", "relative_intensity": 3, "raman_active": true, "kinetic_energy": "O 96%", "motion": "stretches B–O symmetrically"}, {"frequency_cm-1": 942, "symmetry": "B1 (∥ c)", "relative_intensity": 3, "raman_active": true, "kinetic_energy": "O 98%", "motion": "stretches B–O symmetrically"}, {"frequency_cm-1": 943, "symmetry": "B2 (∥ b)", "relative_intensity": 0, "raman_active": true, "kinetic_energy": "O 98%", "motion": "stretches B–O symmetrically"}, {"frequency_cm-1": 945, "symmetry": "B3 (∥ a)", "relative_intensity": 0, "raman_active": true, "kinetic_energy": "O 99%", "motion": "stretches B–O symmetrically"}, {"frequency_cm-1": 945, "symmetry": "A", "relative_intensity": null, "raman_active": true, "kinetic_energy": "O 99%", "motion": "stretches B–O symmetrically"}, {"frequency_cm-1": 1161, "symmetry": "A", "relative_intensity": null, "raman_active": true, "kinetic_energy": "B 71%, O 29%", "motion": "stretches B–O antisymmetrically"}, {"frequency_cm-1": 1168, "symmetry": "B3 (∥ a)", "relative_intensity": 65, "raman_active": true, "kinetic_energy": "B 70%, O 30%", "motion": "stretches B–O antisymmetrically"}, {"frequency_cm-1": 1173, "symmetry": "B2 (∥ b)", "relative_intensity": 14, "raman_active": true, "kinetic_energy": "B 71%, O 29%", "motion": "stretches B–O antisymmetrically"}, {"frequency_cm-1": 1173, "symmetry": "B1 (∥ c)", "relative_intensity": 0, "raman_active": true, "kinetic_energy": "B 71%, O 29%", "motion": "stretches B–O antisymmetrically"}, {"frequency_cm-1": 1212, "symmetry": "B2 (∥ b)", "relative_intensity": 11, "raman_active": true, "kinetic_energy": "B 72%, O 28%", "motion": "stretches B–O antisymmetrically"}, {"frequency_cm-1": 1213, "symmetry": "B3 (∥ a)", "relative_intensity": 100, "raman_active": true, "kinetic_energy": "B 73%, O 27%", "motion": "stretches B–O antisymmetrically"}, {"frequency_cm-1": 1213, "symmetry": "A", "relative_intensity": null, "raman_active": true, "kinetic_energy": "B 73%, O 27%", "motion": "stretches B–O antisymmetrically"}, {"frequency_cm-1": 1215, "symmetry": "B1 (∥ c)", "relative_intensity": 47, "raman_active": true, "kinetic_energy": "B 72%, O 28%", "motion": "stretches B–O antisymmetrically"}, {"frequency_cm-1": 1300, "symmetry": "A", "relative_intensity": null, "raman_active": true, "kinetic_energy": "B 73%, O 27%", "motion": "stretches B–O antisymmetrically"}, {"frequency_cm-1": 1306, "symmetry": "B3 (∥ a)", "relative_intensity": 0, "raman_active": true, "kinetic_energy": "B 73%, O 27%", "motion": "stretches B–O antisymmetrically"}, {"frequency_cm-1": 1309, "symmetry": "B2 (∥ b)", "relative_intensity": 1, "raman_active": true, "kinetic_energy": "B 73%, O 27%", "motion": "stretches B–O antisymmetrically"}, {"frequency_cm-1": 1311, "symmetry": "B1 (∥ c)", "relative_intensity": 95, "raman_active": true, "kinetic_energy": "B 74%, O 26%", "motion": "stretches B–O antisymmetrically"}, {"frequency_cm-1": 1333, "symmetry": "A", "relative_intensity": null, "raman_active": true, "kinetic_energy": "B 73%, O 27%", "motion": "stretches B–O antisymmetrically"}, {"frequency_cm-1": 1351, "symmetry": "B1 (∥ c)", "relative_intensity": 12, "raman_active": true, "kinetic_energy": "B 72%, O 28%", "motion": "stretches B–O antisymmetrically"}, {"frequency_cm-1": 1360, "symmetry": "B3 (∥ a)", "relative_intensity": 22, "raman_active": true, "kinetic_energy": "B 72%, O 28%", "motion": "stretches B–O antisymmetrically"}, {"frequency_cm-1": 1392, "symmetry": "B2 (∥ b)", "relative_intensity": 28, "raman_active": true, "kinetic_energy": "B 71%, O 29%", "motion": "stretches B–O antisymmetrically"}]}, "structure": {"cell": {"a": 4.922, "b": 9.307, "c": 12.131}, "sites": [["Ba", "4a", 0.0306, 0.1047, 0.271], ["Zn", "4a", 0.0473, 0.1302, 0.6052], ["Zn", "4a", 0.0497, 0.3417, 0.0314], ["B", "4a", 0.0303, 0.166, 0.8337], ["B", "4a", 0.0598, 0.4105, 0.5067], ["O", "4a", 0.0372, 0.8342, 0.9054], ["O", "4a", 0.0867, 0.9386, 0.0861], ["O", "4a", 0.0997, 0.5932, 0.748], ["O", "4a", 0.1219, 0.7495, 0.5926], ["O", "4a", 0.1692, 0.5394, 0.0128], ["O", "4a", 0.1922, 0.8335, 0.3425]], "relaxed_in": "r²SCAN", "starting_structure": "a measured one from the Crystallography Open Database"}, "ground_state": {"method": "r²SCAN", "program": "dft", "energy_above_hull_meV_per_atom": 5, "magnetic_order": "none"}, "notes_on_the_results": {"notes": ["The second strongest line, at 1311 cm⁻¹, is 95% as strong as the strongest, so a small error could make them change places.", "The Born charges, as means over directions and each element's atoms, are 2.72 for Ba, 2.04 for Zn, 2.05 for B and −1.82 for O. A line's dipole needn't follow from the mean Born charges, since their principal values run from 0.52 to 2.95 for B and from −2.72 to −1.01 for O."]}, "run_times": {"this_property": ["r²SCAN DFPT Γ-point phonons, permittivity and Born charges with their ground state (44 atoms, 16 k-points, further k-points of its own for the field's response): 2.5 min on 16 vCPUs (AMD EPYC)."]}}